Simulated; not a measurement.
{"formula": "CdGeP2", "space_group": "I-42d", "property": "relaxed structure and ground state", "method": {"name": "r²SCANh", "program": "dft", "in_general": "The crystal is relaxed with density functional theory in a plane-wave PAW code, using r²SCANh, a hybrid of r²SCAN with a tenth of exact exchange, with spin. DFT starts from a learned potential's guess (PET-MAD or PET-OMat) where that lies near the starting structure, and from the starting structure too where the guess goes far. A few collinear magnetic orders are tried wherever a moment survives, and the relaxation keeps the starting symmetry unless such an order lowers it. All this is at 0 K, for perfectly ordered crystals, without zero-point energy, spin–orbit coupling, a Hubbard U or long-range dispersion forces. Here r²SCAN relaxes each crystal first and searches its magnetic orders. r²SCANh then relaxes it again on a coarser k-mesh, and its energy is corrected to the usual mesh by the change that r²SCAN shows between the two. That leaves an error of about 2 meV per atom in an insulator, and up to 20 in a metal. Where both functionals give a crystal no moments and a gap of over 0.15 eV, and r²SCAN shows that the coarser mesh displaces its structure, that is corrected in the same way."}, "values": {"volume_Å3_per_atom": 22.32, "density_g_per_cm3": 4.59, "formation_energy_eV_per_atom": -0.182, "band_gap_eV": 1.79, "least_direct_gap_eV": 1.79, "magnetic_order": "none"}, "structure": {"cell": {"a": 5.75, "c": 10.799}, "sites": [["Cd", "4a", 0, 0, 0], ["Ge", "4b", 0, 0, 0.5], ["P", "8d", 0.2841, 0.25, 0.125]], "relaxed_in": "r²SCANh", "starting_structure": "a measured one from the Crystallography Open Database", "before_relaxation": {"space_group": "I-42d", "cell": {"a": 5.738, "c": 10.765}, "sites": [["Cd", "4a", 0, 0, 0], ["Ge", "4b", 0, 0, 0.5], ["P", "8d", 0.2839, 0.25, 0.125]]}}, "measured": ["Measured at an unlisted temperature: a = 5.738 Å and c = 10.765 Å (Zeitschrift für Kristallographie 155, 319, 1981; COD 8103559). The relaxed volume is 0.7% larger. In the measured cell, the relaxed fractional coordinates put every atom within 0.01 Å of its measured place."], "notes_on_the_results": {"notes": ["Relaxed CdGeP₂: space group I-42d, 8 atoms in the primitive cell, 22.32 Å³ per atom, 4.59 g/cm³", "Neighbours: Cd has 4 P at 2.56 Å [CdP₄ tetrahedron, angles 106 to 116°]. Ge has 4 P at 2.33 Å [GeP₄ tetrahedron]. P has 2 Ge at 2.33 Å and 2 Cd at 2.56 Å. The shortest Cd–Cd distance is 3.94 Å, Cd–Ge 3.94 Å and Ge–Ge 3.94 Å.", "Formation energy: −0.182 eV per atom, from hcp Cd (space group P6_3/mmc), Ge (space group Fd-3m) and black P (space group Cmce; measured enthalpies start from red P or else from white P, which lies higher).", "Magnetism: no moments.", "r²SCAN had relaxed the crystal to 22.45 Å³ per atom.", "Band gap (r²SCANh): 1.79 eV, direct, at Γ. On this structure r²SCAN's gap is 1.30 eV, and direct."]}, "run_times": {"this_calculation": ["r²SCAN single point, 4 runs (8 atoms): from 7 s (200 k-points) to 33 s (75 k-points, spin-polarised) on 4 vCPUs (Intel Xeon), summing to 70 s.", "r²SCAN relaxation (8 atoms, 75 k-points, 4 steps): 29 s on 4 vCPUs (Intel Xeon 6975P-C).", "r²SCANh relaxation (8 atoms, 32 k-points, 4 steps): 61 s on 16 vCPUs (Intel Xeon).", "r²SCAN single point with band energies, 2 runs (8 atoms, 75 k-points): 4 s (bands at 3 k-points) and 8 s (bands at 38 k-points) on 4 vCPUs (AMD EPYC).", "r²SCANh single point with band energies (8 atoms, 5×5×5 k-mesh, bands at 3 k-points): 38 s on 16 vCPUs (AMD EPYC).", "Together these used 34 vCPU-minutes."]}}